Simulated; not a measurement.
{"formula": "PbGeO3", "space_group": "R-3", "property": "relaxed structure and formation energy", "method": {"name": "r²SCAN", "program": "dft", "known_error": "On oxides and halides in our tests, it missed measured formation enthalpies by 0.07 eV per atom and volumes by 1% on average. Its competing phases and elements may have used any of our builds. Put on one zero, their energies agreed within 0.13 meV per atom in nine of ten, but about one magnetic run in fifty ended in another state."}, "notes": ["A learned potential took the relaxation's first steps, and DFT finished it. No distortion of lower symmetry was looked for, except any that an order of spins or orbitals brings, so the crystal may be unstable against one.", "The values with spin–orbit coupling rest on a further run, with no atom moved. All the others leave it out. In our tests on four compounds of Pb, formation energies lay 0.12 eV per atom below measured enthalpies on average without the coupling, and 0.03 below with it.", "The hull is built from a list of measured and predicted phases of these elements, in the same method. Most of those were relaxed by a learned potential and then loosely by DFT, which in a few left the potential's cell as it was.", "Without spin–orbit coupling, which lowers free atoms of Tl, Pb, Bi and Po, the cohesive energy is too high.", "A label such as O1 counts that element's sites, in the structure's order.", "The formation energy is relative to fcc Pb, diamond Ge and O₂ molecules.", "The gap in r²SCAN is typically 20 to 30% too narrow, by our tests.", "With spin–orbit coupling a gap in r²SCAN is usually too narrow, so it needn't be nearer the real one than the gap without."], "caution": "Some of these results are doubtful; see the notes after them.", "structure": {"cell": {"a": 15.636, "c": 7.289}, "sites": [["Pb", "18f", 0.0466, 0.2542, 0.463], ["Ge", "18f", 0.0428, 0.2204, 0.9778], ["O", "18f", 0.0004, 0.2538, 0.7852], ["O", "18f", 0.0167, 0.4532, 0.8013], ["O", "18f", 0.056, 0.8769, 0.8986]], "relaxed_in": "r²SCAN", "before_relaxation": {"source": "a measured one from the Crystallography Open Database", "space_group": "R-3", "cell": {"a": 15.598, "c": 7.296}, "sites": [["Pb", "18f", 0.0463, 0.254, 0.4645], ["Ge", "18f", 0.0429, 0.2214, 0.9774], ["O", "18f", 0.0003, 0.2537, 0.7867], ["O", "18f", 0.0163, 0.4517, 0.7997], ["O", "18f", 0.055, 0.878, 0.9]]}}, "values": {"formation_energy_eV_per_atom": -1.647, "energy_above_hull_meV_per_atom": 0, "cohesive_energy_eV_per_atom": 4.69, "band_gap_eV": 3.19, "gap_is_direct": false, "least_direct_gap_eV": 3.37, "density_g_per_cm3": 6.35, "volume_Å3_per_atom": 17.15, "magnetic_order": "none", "formation_energy_with_spin_orbit_eV_per_atom": -1.586, "band_gap_with_spin_orbit_eV": 3.06, "least_direct_gap_with_spin_orbit_eV": 3.25, "dimensions_of_bonding": 3, "is_polar": false, "nearest_neighbours_Å": {"Ge–O": 1.74, "Pb–O": 2.27}, "neighbours": {"Pb": "5 O at 2.27 to 2.57 Å", "Ge": "4 O (2 at 1.74, 1 at 1.77 and 1 at 1.78 Å) [GeO₄ tetrahedron, angles 106 to 113°]", "O1": "1 Ge at 1.74 Å and 2 Pb at 2.27 and 2.46 Å", "O2": "1 Ge at 1.74 Å and 3 Pb (1 at 2.44, 1 at 2.54 and 1 at 2.57 Å)", "O3": "2 Ge at 1.77 and 1.78 Å (127° apart)"}, "shortest_distances_of_other_pairs_Å": {"Ge–Ge": 3.18, "Pb–Ge": 3.54, "Pb–Pb": 3.7}, "lowest_mixture_of_other_formulas": [{"formula": "Pb5Ge3O11", "space_group": "P3", "share_of_atoms": 0.76, "formation_energy_eV_per_atom": -1.567, "structure_is_from": "the Materials Project"}, {"formula": "GeO2", "space_group": "P4_2/mnm", "share_of_atoms": 0.24, "formation_energy_eV_per_atom": -1.818, "structure_is_from": "the Materials Project"}], "energy_above_that_mixture_meV_per_atom": -20}, "measured": ["Measured at an unlisted temperature: a = 15.598 Å and c = 7.296 Å (Xu et al., Acta Crystallographica E, 2006; COD 2209159). The relaxed volume is 0.4% larger. In the measured cell, the relaxed fractional coordinates put every atom within 0.03 Å of its measured place.", "Measured on PbGeO3 (phase not stated): density 6.54 g/cm³ (single crystal).", "Measured on PbGeO3 (phase not stated): optical gap 3.94 eV (powder, nanostructure, flower-like microstructures of nanorods 100-300 nm wide, optical absorption edge).", "Measured: volume 17.08 Å³/atom (293 K, diffraction)."], "notes_on_the_results": {"notes": ["Through its 5 O, Pb shares edges with 3 Pb, and corners with 2 Pb (Pb–O–Pb 96°) and 5 Ge. Through its 4 O, Ge shares corners with 5 Pb and 2 Ge (Ge–O–Ge 127°).", "Another structure of this formula, one from the Materials Project in space group P2/c, lies 12 meV per atom above the crystal.", "Not all of this formula's structures in our list were calculated, and another may lie nearer to the crystal in energy than the one that is 12 meV per atom higher.", "The relaxed crystal is itself among the listed phases, one from the Materials Project, and the Materials Project or the COD lists a sample in its space group.", "No moments survive from a start with parallel spins.", "The band gap is indirect, from the zone-boundary point k = (0, 1, 0.5) to a point near k = (0, 0, 0.47). The least direct gap lies at a point near k = (0.17, −0.08, 0.5). Here k is in the reciprocal axes of the conventional cell.", "Its band edges weren't searched for again with spin–orbit coupling, so its gap with that may be too wide."]}, "run_times": {"relaxation_and_ground_state": ["r²SCAN single point, 2 runs (30 atoms): 9 s (80 k-points) and 10 s (28 k-points, spin-polarised) on 16 vCPUs (AMD EPYC).", "r²SCAN single point (30 atoms, 3×3×3 k-mesh): 13 s on 4 vCPUs (AMD EPYC).", "r²SCAN relaxation (30 atoms, 28 k-points, 6 steps): 17 s on 16 vCPUs (AMD EPYC).", "r²SCAN single point with band energies, 3 runs (30 atoms, 28 k-points): from 12 s (bands at 29 k-points) to 15 s (bands at 28 k-points) on 16 vCPUs (AMD EPYC), summing to 39 s.", "r²SCAN+SOC single point with band energies (30 atoms, 3×3×3 k-mesh, bands at 10 k-points): 20 s on 16 vCPUs (AMD EPYC).", "Together these used 26 vCPU-minutes."]}}